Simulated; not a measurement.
{"formula": "Be2SnSiAs4", "space_group": "I-4", "property": "Pockels effect", "method": {"name": "r²SCAN perturbation theory for χ⁽²⁾, the Raman tensors, the Born charges and the vibrations at Γ, in a clamped cell at 0 K and at low optical frequency", "program": "The DFT code, with our own scripts for combining those by Veithen, Gonze and Ghosez's formula", "known_error": "In our tests on three crystals whose gaps in r²SCAN are under 1.5 eV, CdSe's r was 0.9 times the measured one, GaAs's 1.4 times, and CuCl's had the wrong sign."}, "notes": ["r is in Voigt's notation, with x, y and z along a, b and c. Symmetry gives the entries that aren't listed, and all change sign in the inverted crystal.", "Each largest value is over all polarisations of the light and directions of the field. The field's sense, which isn't given, is the one that makes r positive, and its parts' signs follow that.", "A field E changes the refractive index n by −n³rE/2.", "The values leave out spin–orbit coupling.", "The remaining notes are on the crystal's structure and ground state.", "With spin–orbit coupling a gap in r²SCAN is usually too narrow, so it needn't be nearer the real one than the gap without."], "values": {"largest_r_pm_per_V": 1.25, "largest_n3r_pm_per_V": 43.8, "largest_n3r_over_the_permittivity_along_the_field_pm_per_V": 3.65, "of_the_largest_r": {"light_polarised": "at θ = 72° from z and φ = −42° from x", "field": "at θ = 26° from z and φ = −32° from x", "electrons_part_pm_per_V": 1.44, "ions_part_pm_per_V": -0.19, "clamped_permittivity_along_the_field": 12.0, "vibrations_that_give_most": [{"frequency_cm-1": 125, "part_pm_per_V": 0.56, "kinetic_energy": "51% on As and 43% on Sn"}, {"frequency_cm-1": 249, "part_pm_per_V": -0.34, "kinetic_energy": "69% on As and 31% on Sn"}, {"frequency_cm-1": 503, "part_pm_per_V": -0.19, "kinetic_energy": "85% on Be"}]}, "of_the_largest_n3r_over_the_permittivity": {"light_polarised": "at θ = 85° from z and φ = −42° from x", "field": "at θ = 7° from z and φ = −32° from x", "refractive_index": 3.278, "r_pm_per_V": 1.24, "electrons_part_pm_per_V": 1.34, "ions_part_pm_per_V": -0.1, "clamped_permittivity_along_the_field": 12.0, "vibrations_that_give_most": [{"frequency_cm-1": 125, "part_pm_per_V": 0.68, "kinetic_energy": "51% on As and 43% on Sn"}, {"frequency_cm-1": 249, "part_pm_per_V": -0.41, "kinetic_energy": "69% on As and 31% on Sn"}]}, "r_pm_per_V": {"r63": -1.23, "r41": -0.89, "r51": 0.26, "r13": 0.15}, "electrons_parts_pm_per_V": {"r63": -1.31, "r41": -1.36, "r51": 0.29, "r13": 0.28}, "ions_parts_pm_per_V": {"r63": 0.07, "r41": 0.47, "r51": -0.03, "r13": -0.13}, "refractive_indices_for_light_polarised": {"across c": 3.278, "along c": 3.213}}, "structure": {"cell": {"a": 5.475, "c": 10.974}, "sites": [["Be", "2a", 0, 0, 0], ["Be", "2c", 0, 0.5, 0.25], ["Sn", "2b", 0, 0, 0.5], ["Si", "2d", 0, 0.5, 0.75], ["As", "8g", 0.2164, 0.23, 0.1322]], "relaxed_in": "r²SCAN", "starting_structure": "a calculated one from the Open Quantum Materials Database"}, "ground_state": {"method": "r²SCAN", "program": "dft", "energy_above_hull_meV_per_atom": 14, "magnetic_order": "none"}, "notes_on_the_results": {"notes": ["The electrons' response keeps r²SCAN's own gap, which is about 1.0 eV on its k-mesh, though a mesh can miss the band edges. The cell is clamped, as above its acoustic resonances, so the part that a piezoelectric strain adds is left out.", "The product n³r is largest for about the same light and field as r.", "The remaining notes are on the crystal's structure and ground state.", "At its size, the gap in r²SCAN is typically 20 to 40% too narrow, by our tests, and can be under half the real one."]}, "run_times": {"this_property": ["r²SCAN DFPT Raman tensors and χ⁽²⁾ with their ground state (8 atoms, 5×5×5 k-mesh, 10×10×10 k-mesh for the density and further k-points of its own for the field's response): 5.1 min on 16 vCPUs (AMD EPYC).", "r²SCAN DFPT Γ-point phonons, permittivity and Born charges with their ground state (8 atoms, 128 k-points, 432-point k-mesh for the density and further k-points of its own for the field's response): 82 s on 16 vCPUs (AMD EPYC).", "Together these used 1.7 vCPU-hours."]}}